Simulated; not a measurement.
{"formula": "CsSrInBr6", "space_group": "P312", "property": "orbital make-up of the electronic states", "method": {"name": "r²SCAN+rVV10, with Löwdin's projections of the states", "program": "our DFT code", "known_error": "In our tests on 61 crystals, our DFT code and VASP agreed within 0.05 eV on a centre and 1 point on a share nine times in ten, but another choice of orbitals often changes a share by 10 to 60% of itself, and typically moves a centre by 0.1 eV, or by 0.3 for an early metal's d and 0.7 for a metal's p."}, "notes": ["Our DFT code projects the states on free atoms' orbitals, made orthogonal by Löwdin's method, and our own script averages over energy, so counts and shares are approximate.", "A shell's centre is the mean energy of the middle 80% of its filled states, over all its element's atoms, and its marks are the means around their 10% and 90% points. Its count includes its share of the bonds, so a formally empty shell has one too.", "Energies are from the valence-band top, and states are counted down to −17 eV. A shell may have gaps between its marks, so its centre is a mean and needn't be a level. Weight in a distant band can pull a mark far out, and the centre too.", "The shares of the highest filled and the lowest empty state are means over any states that are degenerate with them. Those within 0.3 eV can differ, since a flatter band nearby can outweigh that state.", "The rest of the states lies in shells that aren't named, such as most elements' outer s, or in no orbital, as between the atoms. Most metals' empty p shells aren't projected on, so their neighbours' counts and shares take in part of that weight.", "The empty d shell of Sr is projected on for the shares, and not for the counts.", "The empty d shell of Cs isn't projected on, so the other atoms' shares take in part of that weight.", "The d shell of Sr is wide enough to take in part of the neighbours' states, so its weight in the filled states can be too high.", "These states are calculated without spin–orbit coupling, which would split Br 4p, Cs 5p and In 5p.", "The remaining notes are on the crystal's structure and ground state.", "The gap of a halide in r²SCAN+rVV10 is typically 25 to 35% too narrow, by our tests."], "structure": {"cell": {"a": 7.486, "c": 7.654}, "sites": [["Cs", "1a", 0, 0, 0], ["Sr", "1d", "1/3", "2/3", 0.5], ["In", "1f", "2/3", "1/3", 0.5], ["Br", "6l", 0.3862, 0.0343, 0.7088]], "relaxed_in": "r²SCAN+rVV10", "starting_structure": "a calculated one from the Alexandria database"}, "values": {"filled_shells": {"Cs 5p": {"electrons_per_atom": 6.0, "centre_eV": -6.22, "lower_mark_eV": -6.3, "upper_mark_eV": -6.1}, "In 5s": {"electrons_per_atom": 0.9, "centre_eV": -5.13, "lower_mark_eV": -13.2, "upper_mark_eV": -4.3}, "In 5p": {"electrons_per_atom": 1.5, "centre_eV": null, "lower_mark_eV": null, "upper_mark_eV": -2.0}, "Br 4p": {"electrons_per_atom": 5.6, "centre_eV": -0.82, "lower_mark_eV": -2.4, "upper_mark_eV": -0.1}}, "shares_within_0.3_eV_of_the_valence_band_top_percent": {"Br 4p": 98, "Sr 4d": 1, "the rest": 1}, "shares_within_0.3_eV_of_the_conduction_band_bottom_percent": {"In 5s": 46, "Br 4p": 33, "Sr 4d": 6, "the rest": 14}, "shares_of_the_highest_filled_state_percent": {"Br 4p": 98, "Sr 4d": 1, "the rest": 1}, "shares_of_the_lowest_empty_state_percent": {"In 5s": 42, "Br 4p": 27, "Sr 4d": 7, "the rest": 23}}, "ground_state": {"method": "r²SCAN+rVV10", "program": "our DFT code", "energy_above_hull_meV_per_atom": 74, "magnetic_order": "none"}, "notes_on_the_results": {"notes": ["Part of In 5p lies far down, among the s bands, which pull its lower mark down to −13.2 eV, and can pull its centre too, which comes out at −5.79 eV, so neither is given as a value.", "The highest energy at which Cs 5p holds most of the states is −6.18 eV, and the next band begins 1.80 eV above that."]}, "run_times": {"this_property": ["Our DFT code, r²SCAN+rVV10 single point with density of states, 2 runs (9 atoms, 4×4×4 k-mesh, 648-point k-mesh for the density of states): 39 to 84 s each on 16 vCPUs (Intel Xeon).", "Of these, the runs added for the analysis of the shells (methods run: r²SCAN+rVV10) used 22 vCPU-minutes.", "Of these, the runs added for the analysis of the band edges (methods run: r²SCAN+rVV10) used 10 vCPU-minutes.", "A calculation may also rest on runs that weren't added for it."]}}